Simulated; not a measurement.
{"formula": "EuTe", "space_group": "Fm-3m", "property": "sound speeds, the Debye temperature, and rough estimates of the thermal conductivity", "method": {"name": "Christoffel's equation for sound, starting from the crystal as relaxed in PBE", "program": "dft", "run_in": "PBE", "by_quantity": ["Debye temperature, longitudinal speed of sound, transverse speed of sound: PBE, from the elastic constants"], "in_general": "The elastic constants, from strained cells in the ground state's own method, give the speeds and the Debye temperature. Cahill's model gives the conductivity of a glass, and Slack's formula a rough one for the crystal, with no scattering calculated and the anharmonicity guessed from Poisson's ratio. In our test on 51 measured crystals, with r²SCAN's elastic constants, Slack's was typically off by a factor of 2.6, either way. The ground state's own program gives the stresses. Our own scripts fit the elastic constants to them, and apply the published formulas.", "caveats": ["The ground state's runs didn't search the filling of the open d or f shell, so a state of lower energy, perhaps with a gap, may have been missed."]}, "structure": {"cell": {"a": 6.538}, "sites": [["Eu", "4a", 0, 0, 0], ["Te", "4b", 0.5, 0.5, 0.5]], "relaxed_in": "PBE", "starting_structure": "a measured one from the Crystallography Open Database"}, "values": {"longitudinal_sound_speed_of_a_polycrystal_in_km/s": 3.12, "shear_sound_speed_of_a_polycrystal_in_km/s": 1.87, "Debye_mean_of_the_sound_speeds_in_km/s": 2.02, "highest_sound_speed_in_any_direction_in_km/s": 3.67, "lowest_sound_speed_in_any_direction_in_km/s": 1.53, "acoustic_impedance_of_a_polycrystal_in_MRayl": 20.7, "Debye_temperature_from_the_elastic_constants_in_K": 184, "least_lattice_thermal_conductivity_at_300_K_by_Cahill's_model_in_W/(m_K)": 0.35, "lattice_thermal_conductivity_at_300_K_by_Slack's_formula_in_W/(m_K)": null}, "notes_on_the_results": {"notes": ["Sound, from the elastic constants by the DFT code's PBE: in a polycrystal 3.12 km/s lengthwise and 1.87 in shear, from a bulk modulus of 33.6 GPa, a shear modulus of 23.3 GPa and a density of 6.64 g/cm³. Its acoustic impedance is 20.7 MRayl.", "The three waves' speeds in km/s are 3.67, 1.53 and 1.53 along a. Over all directions they range from 1.53 to 3.67.", "Debye temperature: 184 K, from a mean speed of 2.02 km/s, which is over the single crystal's directions and weights the slowest waves most.", "Cahill's model gives 0.35 W/(m K) at 300 K for the conductivity that its lattice would have as a glass, which is roughly the least that it could have.", "In PBE it is a metal, whose electrons carry and scatter heat, so Slack's estimate is left out."]}, "run_times": {"this_calculation": ["PBE relaxation in a fixed cell for the elastic constants, 2 runs (2 atoms, 18×18×18 k-mesh, spin-polarised, 1 step): 15 to 72 s each on 16 vCPUs.", "PBE relaxation in a fixed cell for the elastic constants (2 atoms, 18×18×18 k-mesh, spin-polarised, 1 step): 50 s on 4 vCPUs (Intel Xeon).", "Together these used 27 vCPU-minutes."]}}